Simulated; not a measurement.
{"formula": "BiSF", "space_group": "P6_3/mmc", "property": "relaxed structure and formation energy", "method": {"name": "r²SCAN", "program": "dft", "known_error": "On oxides and halides in our tests, it missed measured formation enthalpies by 0.07 eV per atom and volumes by 1% on average. Its competing phases and elements may have used any of our builds. Put on one zero, their energies agreed within 0.13 meV per atom in nine of ten, but about one magnetic run in fifty ended in another state."}, "notes": ["A learned potential took the relaxation's first steps, and DFT finished it. No distortion of lower symmetry was looked for, except any that an order of spins or orbitals brings, so the crystal may be unstable against one.", "The values with spin–orbit coupling rest on a further run, with no atom moved. All the others leave it out. In our tests on four compounds of Pb, formation energies lay 0.12 eV per atom below measured enthalpies on average without the coupling, and 0.03 below with it.", "The hull is built from a list of measured and predicted phases of these elements, in the same method. Most of those were relaxed by a learned potential and then loosely by DFT, which in a few left the potential's cell as it was.", "Without spin–orbit coupling, which lowers free atoms of Tl, Pb, Bi and Po, the cohesive energy is too high.", "A label such as Bi1 counts that element's sites, in the structure's order.", "The formation energy is relative to rhombohedral Bi, orthorhombic S₈ and F₂ molecules.", "Our list of phases has no other structure of this formula, so none was compared.", "Without spin–orbit coupling, the gap in r²SCAN of a compound of Pb, Bi or Po can be far wider than the real one, as it is in PbTe and Bi₂Te₃.", "With spin–orbit coupling a gap in r²SCAN is usually too narrow, so it needn't be nearer the real one than the gap without."], "structure": {"cell": {"a": 4.189, "c": 17.133}, "sites": [["Bi", "2a", 0, 0, 0], ["Bi", "2c", "1/3", "2/3", 0.25], ["S", "4f", "1/3", "2/3", 0.0865], ["F", "2b", 0, 0, 0.25], ["F", "2d", "1/3", "2/3", 0.75]], "relaxed_in": "r²SCAN", "before_relaxation": {"source": "a calculated one, made by putting other elements into a structure from the Materials Project or the Crystallography Open Database and relaxing it with the learned potential PET-OMat", "space_group": "P6_3/mmc", "cell": {"a": 4.221, "c": 17.207}, "sites": [["Bi", "2a", 0, 0, 0], ["Bi", "2c", "1/3", "2/3", 0.25], ["S", "4f", "1/3", "2/3", 0.0859], ["F", "2b", 0, 0, 0.25], ["F", "2d", "1/3", "2/3", 0.75]]}}, "values": {"formation_energy_eV_per_atom": -1.361, "energy_above_hull_meV_per_atom": 37, "cohesive_energy_eV_per_atom": 3.4, "band_gap_eV": 1.55, "gap_is_direct": false, "least_direct_gap_eV": 2.1, "density_g_per_cm3": 6.63, "volume_Å3_per_atom": 21.7, "magnetic_order": "none", "formation_energy_with_spin_orbit_eV_per_atom": -1.213, "band_gap_with_spin_orbit_eV": 1.05, "least_direct_gap_with_spin_orbit_eV": 1.57, "dimensions_of_bonding": 3, "is_polar": false, "nearest_neighbours_Å": {"Bi–F": 2.42, "Bi–S": 2.8}, "neighbours": {"Bi1": "6 S at 2.84 Å [BiS₆ octahedron, angles 85 to 95°]", "Bi2": "6 F at 2.42 Å and 2 S at 2.80 Å [BiF₆S₂ hexagonal bipyramid]", "S": "4 Bi (1 at 2.80 and 3 at 2.84 Å)", "F1": "3 Bi at 2.42 Å", "F2": "3 Bi at 2.42 Å"}, "lowest_mixture_of_other_formulas": [{"formula": "Bi2S3", "space_group": "Pnma", "share_of_atoms": 0.556, "formation_energy_eV_per_atom": -0.427, "structure_is_from": "the Materials Project"}, {"formula": "BiF3", "space_group": "Pnma", "share_of_atoms": 0.444, "formation_energy_eV_per_atom": -2.612, "structure_is_from": "the Materials Project"}], "energy_above_that_mixture_meV_per_atom": 37}, "notes_on_the_results": {"notes": ["Through its 6 S, Bi1 shares edges with 6 Bi, and corners with 6 Bi (Bi–S–Bi 122°). Through its 2 S and 6 F, Bi2 shares edges with 6 Bi, and corners with 6 Bi.", "No moments survive from a start with parallel spins.", "The band gap is indirect, from K to Γ. The least direct gap lies at Γ."]}, "run_times": {"relaxation_and_ground_state": ["r²SCAN single point, 3 runs (12 atoms): from 7 s (50 k-points) to 12 s (243 k-points) on 4 vCPUs, summing to 28 s.", "r²SCAN relaxation (12 atoms, 72 k-points, 5 steps): 14 s on 4 vCPUs (Intel Xeon).", "r²SCAN single point with band energies, 2 runs (12 atoms, 72 k-points): 12 s (bands at 28 k-points) and 18 s (bands at 47 k-points) on 4 vCPUs (AMD EPYC).", "r²SCAN+SOC single point with band energies, 2 runs (12 atoms, 50 k-points): 7 s (bands at 10 k-points) and 8 s (with a search for the band edges over many further k-points) on 16 vCPUs (AMD EPYC).", "Together these used 8.8 vCPU-minutes."]}}